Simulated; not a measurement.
{"formula": "Sr2Cu2CoO2Se2", "space_group": "I4/mmm", "property": "altermagnetism and spin splitting", "method": {"name": "r²SCAN", "program": "dft", "known_error": "Its classing of a given order agreed with a second analysis for all 137 antiferromagnets in our tests, so it is as sure as the calculated order and structure."}, "notes": ["In the calculated order, spins are opposed in all of the Co–Co pairs at 4.03 Å and in none at 5.70 Å. The real crystal's pattern can be another.", "The remaining notes are on the crystal's structure and ground state.", "r²SCAN can choose the wrong magnetic order, or give one to a crystal that really has none."], "caution": "The crystal's structure or ground state is in some doubt; see the notes after the results.", "values": {"is_altermagnet": false, "largest_spin_moment_within_a_sphere_μB": 2.37}, "structure": {"cell": {"a": 4.031, "c": 18.382}, "sites": [["Sr", "4e", 0, 0, 0.4119], ["Cu", "4d", 0, 0.5, 0.25], ["Co", "2a", 0, 0, 0], ["O", "4c", 0, 0.5, 0], ["Se", "4e", 0, 0, 0.1689]], "relaxed_in": "r²SCAN", "starting_structure": "a measured one from the Crystallography Open Database"}, "ground_state": {"method": "r²SCAN", "program": "dft", "energy_above_hull_meV_per_atom": 36, "magnetic_order": "antiferromagnetic"}, "notes_on_the_results": {"notes": ["It isn't an altermagnet, since a translation takes one spin's atoms to the other's, which makes the two spins' bands the same at every k-point. None of the orders that were searched is one.", "The remaining notes are on the crystal's structure and ground state.", "Without a U, the gap in r²SCAN of a compound with moments on an open d shell can be several times too narrow."]}}